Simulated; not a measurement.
{"formula": "ScTiAg", "space_group": "Cmcm", "property": "plasma frequency and Fermi velocity", "method": {"name": "r²SCAN", "program": "The DFT code and BoltzTraP2 26.3.1", "known_error": "In our tests on 28 metals, its plasma frequencies missed the measured ones by 13% in the median and were mostly too high, most of all in the magnets Fe and FeSn, at 1.7 and 2.6 times the measured."}, "notes": ["BoltzTraP2 interpolated the bands from 763 irreducible k-points. The sums over the Fermi surface are at 300 K, without spin–orbit coupling. The plasma frequency is Drude's, unscreened. All electrons are taken to have one mean free path λ, which isn't calculated. Correlations that make electrons heavier are left out."], "values": {"plasma_frequency_eV": 2.98, "rms_fermi_velocity_1e5_m_per_s": 2.85, "resistivity_times_mean_free_path_1e-16_ohm_m2": 17.7, "lowest_plasma_frequency_eV": 2.06, "highest_plasma_frequency_eV": 3.55, "resistivity_times_mean_free_path_along_best_axis_1e-16_ohm_m2": 13.8, "resistivity_times_mean_free_path_along_worst_axis_1e-16_ohm_m2": 31.0}, "structure": {"cell": {"a": 3.121, "b": 15.381, "c": 4.744}, "sites": [["Sc", "4c", 0, 0.102, 0.25], ["Ti", "4c", 0, 0.7732, 0.25], ["Ag", "4c", 0, 0.4358, 0.25]], "relaxed_in": "r²SCAN", "starting_structure": "a calculated one from the Alexandria database"}, "ground_state": {"method": "r²SCAN", "program": "dft", "energy_above_hull_meV_per_atom": 105, "magnetic_order": "none"}, "notes_on_the_results": {"notes": ["The plasma frequency is 3.55 eV along a, 3.13 along c and 2.06 along b, with a root mean square of 2.98. On their own k-mesh, these sums have 0.80 states per eV and atom at the Fermi level.", "The resistivity times λ is 13.8 × 10⁻¹⁶ Ω m² along c, 15.3 along a and 31.0 along b, with a harmonic mean of 17.7."]}, "run_times": {"this_property": ["r²SCAN single point with band energies (6 atoms, 400 k-points, bands at 128 k-points): 27 s on 4 vCPUs (Intel Xeon).", "r²SCAN single point with band energies, 4 runs (6 atoms, 400 k-points): from 7 s (bands at 307 k-points) to 16 s (bands at 320 k-points) on 16 vCPUs (Intel Xeon), summing to 46 s.", "BoltzTraP2, band interpolation and Boltzmann transport, 3 runs (6 atoms, 4 bands): from 4 s (128 irreducible k-points) to 6 s (763 irreducible k-points) on 4 vCPUs (AMD EPYC), summing to 14 s.", "Together these used 15 vCPU-minutes."]}}